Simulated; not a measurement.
{"formula": "ZrRh3", "space_group": "Pm-3m", "property": "sound speeds, the Debye temperature, and rough estimates of the thermal conductivity", "method": {"name": "Christoffel's equation for sound, starting from the crystal as relaxed in PBE", "program": "dft", "run_in": "PBE", "by_quantity": ["Debye temperature, longitudinal speed of sound, transverse speed of sound: PBE, from the elastic constants"], "in_general": "The elastic constants, from strained cells in the ground state's own method, give the speeds and the Debye temperature. Cahill's model gives the conductivity of a glass, and Slack's formula a rough one for the crystal, with no scattering calculated and the anharmonicity guessed from Poisson's ratio. In our test on 51 measured crystals, with r²SCAN's elastic constants, Slack's was typically off by a factor of 2.6, either way. The ground state's own program gives the stresses. Our own scripts fit the elastic constants to them, and apply the published formulas."}, "structure": {"cell": {"a": 3.955}, "sites": [["Zr", "1a", 0, 0, 0], ["Rh", "3c", 0, 0.5, 0.5]], "relaxed_in": "PBE", "starting_structure": "a measured one from the Crystallography Open Database"}, "values": {"longitudinal_sound_speed_of_a_polycrystal_in_km/s": 5.81, "shear_sound_speed_of_a_polycrystal_in_km/s": 3.24, "Debye_mean_of_the_sound_speeds_in_km/s": 3.58, "highest_sound_speed_in_any_direction_in_km/s": 6.12, "lowest_sound_speed_in_any_direction_in_km/s": 2.72, "acoustic_impedance_of_a_polycrystal_in_MRayl": 62.4, "Debye_temperature_from_the_elastic_constants_in_K": 428, "least_lattice_thermal_conductivity_at_300_K_by_Cahill's_model_in_W/(m_K)": 0.96, "lattice_thermal_conductivity_at_300_K_by_Slack's_formula_in_W/(m_K)": null}, "notes_on_the_results": {"notes": ["Sound, from the elastic constants by the DFT code's PBE: in a polycrystal 5.81 km/s lengthwise and 3.24 in shear, from a bulk modulus of 212 GPa, a shear modulus of 113 GPa and a density of 10.73 g/cm³. Its acoustic impedance is 62.4 MRayl.", "The three waves' speeds in km/s are 5.44, 3.64 and 3.64 along a. Over all directions they range from 2.72 to 6.12.", "Debye temperature: 428 K, from a mean speed of 3.58 km/s, which is over the single crystal's directions and weights the slowest waves most.", "Cahill's model gives 0.96 W/(m K) at 300 K for the conductivity that its lattice would have as a glass, which is roughly the least that it could have.", "In PBE it is a metal, whose electrons carry and scatter heat, so Slack's estimate is left out."]}, "run_times": {"this_calculation": ["PBE relaxation in a fixed cell for the elastic constants, 2 runs (4 atoms, 19×19×19 k-mesh, 1 step): 6 to 8 s each on 16 vCPUs (AMD EPYC)."]}}